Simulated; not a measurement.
{"formula": "Rb2TaI2Br4", "space_group": "Fmmm", "property": "electric field gradients and quadrupole couplings", "method": {"name": "r²SCAN+rVV10", "program": "dft", "known_error": "In our tests on 74 crystals, none a known magnet or with a U, 83 quadrupole couplings lay typically 10% from the measured ones, but small ones can be far off, and in four salts with nearly degenerate d orbitals Fe's Mössbauer splittings were mostly 1.6 to 3 times too large."}, "notes": ["The gradients are for atoms at rest. Vzz is the tensor's principal value of largest size. A coupling is the size of eQVzz/h, for the isotope's tabulated quadrupole moment Q (Stone, IAEA, INDC(NDS)-0833, 2021). A site's number counts its element's sites in the structure's order.", "Spin–orbit coupling is left out, which can move the gradients at and beside Ta and I. In our tests it moved some heavy elements' by next to nothing, and Bi's in Bi₂Se₃ by over half.", "The gradients are those of the magnetic state, whose order, uneven filling of the orbitals or slight distortion can give a site a gradient or an asymmetry that the structure's symmetry forbids. Where it makes a site's atoms differ, the largest is given. An NQR line leaves out the hyperfine field of that order, which would split it.", "The remaining notes are on the crystal's structure and ground state.", "Without a U, the gap in r²SCAN+rVV10 of a compound with moments on an open d shell can be several times too narrow.", "The magnetic orders were compared without spin–orbit coupling, which is strong on Ta, and can change which is lowest.", "r²SCAN+rVV10 can choose the wrong magnetic order, or give one to a crystal that really has none."], "structure": {"cell": {"a": 10.167, "b": 11.055, "c": 11.286}, "sites": [["Rb", "8f", 0.25, 0.25, 0.25], ["Ta", "4a", 0, 0, 0], ["I", "8i", 0, 0, 0.2495], ["Br", "8g", 0.2476, 0, 0], ["Br", "8h", 0, 0.2348, 0]], "relaxed_in": "r²SCAN+rVV10", "starting_structure": "a calculated one, made by putting other elements into a structure from the Materials Project or the Crystallography Open Database and relaxing it with the learned potential PET-OMat"}, "values": {"sites": {"Rb": {"Vzz_1e21_V_per_m2": 1.26, "asymmetry": 0.61, "isotope": "87Rb", "quadrupole_coupling_size_MHz": 4.06, "highest_NQR_line_MHz": 2.15}, "Ta": {"Vzz_1e21_V_per_m2": 14.1, "asymmetry": 0.7, "isotope": "181Ta", "quadrupole_coupling_size_MHz": 1081, "highest_NQR_line_MHz": 220}, "I": {"Vzz_1e21_V_per_m2": 28.0, "asymmetry": 0.24, "isotope": "127I", "quadrupole_coupling_size_MHz": 466, "highest_NQR_line_MHz": 138}, "Br1": {"Vzz_1e21_V_per_m2": 14.3, "asymmetry": 0.13, "Vzz_axis": "along a (towards a neighbouring Ta)", "isotope": "79Br", "quadrupole_coupling_size_MHz": 107, "highest_NQR_line_MHz": 53.7}, "Br2": {"Vzz_1e21_V_per_m2": 18.5, "asymmetry": 0.34, "Vzz_axis": "along b (towards a neighbouring Ta)", "isotope": "79Br", "quadrupole_coupling_size_MHz": 138, "highest_NQR_line_MHz": 70.4}}}, "ground_state": {"method": "r²SCAN+rVV10", "program": "dft", "energy_above_hull_meV_per_atom": 3, "magnetic_order": "antiferromagnetic"}, "notes_on_the_results": {"notes": ["By Löwdin's projections, Br1's p orbital along the axis of Vzz holds 1.69 electrons, and the two across it 1.84 each on average; Br2's p orbital along the axis of Vzz holds 1.70 electrons, and the two across it 1.89 each on average. These counts move charge from anions to cations, so they compare only between sites with like neighbours, and to about 0.03 electron. In our tests an imbalance of under 0.2 electron followed the gradient poorly."]}, "run_times": {"this_property": ["r²SCAN+rVV10 single point with electric field gradients (18 atoms, 64 k-points, spin-polarised): 31 s on 16 vCPUs (Intel Xeon).", "r²SCAN+rVV10 single point (18 atoms, 64 k-points, spin-polarised): 41 s on 16 vCPUs (Intel Xeon).", "Together these used 19 vCPU-minutes."]}}